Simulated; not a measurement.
{"formula": "Y4AlSb", "space_group": "F-43m", "property": "electric field gradients and quadrupole couplings", "method": {"name": "r²SCAN", "program": "dft", "known_error": "In our tests on 74 crystals, none a known magnet or with a U, 83 quadrupole couplings lay typically 10% from the measured ones, but small ones can be far off, and in four salts with nearly degenerate d orbitals Fe's Mössbauer splittings were mostly 1.6 to 3 times too large."}, "notes": ["The gradients are for atoms at rest. Vzz is the tensor's principal value of largest size. A coupling is the size of eQVzz/h, for the isotope's tabulated quadrupole moment Q (Stone, IAEA, INDC(NDS)-0833, 2021). A site's number counts its element's sites in the structure's order.", "Spin–orbit coupling is left out, which can move the gradients at and beside Sb. In our tests it moved some heavy elements' by next to nothing, and Bi's in Bi₂Se₃ by over half.", "The gradients are those of the magnetic state, whose order, uneven filling of the orbitals or slight distortion can give a site a gradient or an asymmetry that the structure's symmetry forbids. Where it makes a site's atoms differ, the largest is given. An NQR line leaves out the hyperfine field of that order, which would split it."], "caution": "Some of these results are doubtful; see the notes after them.", "structure": {"cell": {"a": 13.976}, "sites": [["Y", "16e", 0.1232, 0.1232, 0.1232], ["Y", "24f", 0.3125, 0, 0], ["Y", "24g", 0.5568, 0.25, 0.25], ["Al", "16e", 0.3418, 0.3418, 0.3418], ["Sb", "16e", 0.9002, 0.9002, 0.9002]], "relaxed_in": "r²SCAN", "starting_structure": "a calculated one from the Alexandria database"}, "values": {"sites": {"Y1": {"Vzz_1e21_V_per_m2": 1.42, "asymmetry": 0.0}, "Y2": {"Vzz_1e21_V_per_m2": -7.34, "asymmetry": 0.02}, "Y3": {"Vzz_1e21_V_per_m2": -4.04, "asymmetry": 0.93}, "Al": {"Vzz_1e21_V_per_m2": 2.42, "asymmetry": 0.0, "isotope": "27Al", "quadrupole_coupling_size_MHz": 8.6, "highest_NQR_line_MHz": 2.58}, "Sb": {"Vzz_1e21_V_per_m2": -13.8, "asymmetry": 0.0, "Vzz_axis": "along ⟨111⟩", "isotope": "121Sb", "quadrupole_coupling_size_MHz": 182, "highest_NQR_line_MHz": 54.5}}}, "ground_state": {"method": "r²SCAN", "program": "dft", "energy_above_hull_meV_per_atom": 75, "magnetic_order": "ferromagnetic", "kind_of_order_is_decided_in_this_method": false}, "notes_on_the_results": {"notes": ["Among the atoms of Sb, Vzz lies along 4 different directions.", "By Löwdin's projections, Sb's p orbital along the axis of Vzz holds 1.34 electrons, and the two across it 1.27 each on average. These counts move charge from anions to cations, so they compare only between sites with like neighbours, and to about 0.03 electron. In our tests an imbalance of under 0.2 electron followed the gradient poorly.", "At Y1, Y2, Y3 and Al, a coarser mesh of k-points may change the gradient by up to a quarter, or by 0.04 × 10²¹ V/m² where it is small.", "Where the asymmetry is near 1, Vzz's sign and axis say little.", "The remaining notes are on the crystal's structure and ground state.", "The magnetic order is undecided, since the lowest states are too close to rank with confidence. DFT often gives a metal weak moments that the real one lacks, so this one's may not be real."]}, "run_times": {"this_property": ["r²SCAN single point with electric field gradients, 2 runs (24 atoms, spin-polarised): 67 s (5×5×5 k-mesh) and 1.9 min (7×7×7 k-mesh) on 16 vCPUs (Intel Xeon).", "r²SCAN single point (24 atoms, 128 k-points, spin-polarised): 2.5 min on 16 vCPUs (Intel Xeon).", "Together these used 88 vCPU-minutes."]}}